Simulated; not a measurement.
{"formula": "KTaO3", "space_group": "Pm-3m", "property": "the optical frequencies, with the atoms that move in each", "method": {"name": "lattice dynamics at Γ, starting from the crystal as relaxed in RPBE", "program": "our DFT code", "run_in": "RPBE", "as_run": ["Our DFT code calculated the vibrations at Γ by perturbation theory in RPBE, for the relaxed crystal."], "in_general": "The harmonic frequencies at the zone centre of the primitive cell are calculated in the ground state's own method and magnetic order, for a metal or an insulator. They leave out the longitudinal shift, anharmonicity and the rest of the zone, so they can't show that a crystal is stable. Against 15 or more crystals' measurements, r²SCAN's and HSE06's highest frequency was typically 2 or 3% off, more if soft. Our DFT code gives the force constants, or VASP the forces on displaced atoms, from which our own scripts take them. The scripts impose the crystal's symmetry and the acoustic sum rule, and find the modes.", "caveats": ["An imaginary frequency means that in RPBE the crystal would distort along that vibration."]}, "notes": ["Our DFT code calculated the vibrations at Γ by perturbation theory in RPBE, for the relaxed crystal."], "caution": "Some of these results are doubtful; see the notes after them.", "structure": {"cell": {"a": 4.055}, "sites": [["K", "1a", 0, 0, 0], ["Ta", "1b", 0.5, 0.5, 0.5], ["O", "3c", 0, 0.5, 0.5]], "relaxed_in": "RPBE", "starting_structure": "a measured one from the Crystallography Open Database"}, "values": {"lowest_optical_vibration_at_Γ_in_cm⁻¹": -142, "highest_vibration_at_Γ_without_the_longitudinal_shift_in_cm⁻¹": 481}, "notes_on_the_results": {"notes": ["Optical vibrations at Γ in cm⁻¹, each with the element that has the largest share of its kinetic energy: 142i (×3, 74% O), 175 (×3, 84% K), 272 (×3, 100% O), 481 (×3, 100% O). In a polar crystal these are the transverse frequencies.", "An imaginary frequency means that in RPBE the crystal would distort along that vibration. Moving the atoms along the vibration at 142i cm⁻¹ would lower the space group to P4mm, R3m or Amm2, or further, depending on how its components are combined.", "With an imaginary vibration, no element's frequency in step with its copies is given, nor the root mean square of all."]}, "run_times": {"this_calculation": ["Our DFT code, RPBE DFPT Γ-point phonons with their ground state (5 atoms, 256 k-points): 11 s on 4 vCPUs (Intel Xeon)."]}}